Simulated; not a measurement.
{"material": "amorphous Al₈₀Mg₁₄Ta₆ oxide", "nominal_atomic_percent": {"Al": 32.13, "Mg": 5.62, "O": 59.84, "Ta": 2.41}, "how_its_cells_were_made": "The learned potential PET-MAD-S 1.6 cooled 6 melts of about 100 atoms (starting temperature 3200 to 3500 K) at 71 to 78 K/ps, with its pressure corrected to DFT's, to 45% of their starting temperature, and then to 300 K in a few ps. VASP, in r²SCAN+rVV10 without spin, then relaxed each glass's atoms and volume at 0 K. Springs kept the hot anions from pairing. So fast a quench leaves more disorder than a real glass has, and the composition may really crystallise or unmix.", "cells": 6, "density": {"method": "The volume that VASP's r²SCAN+rVV10 gave after the learned potential's quench.", "known_error": "It was 4% from the measured density (root mean square) in 45 oxide glasses and dense films.", "g_per_cm3": 3.58}, "thermal_conductivity": {"method": "Calculated by the harmonic theory of Allen and Feldman, in r²SCAN+rVV10 without spin, by our plane-wave PAW DFT code. That relaxed each cell's atoms again at its volume, to 0.003 eV/Å, and found its force constants by perturbation theory, at 500 eV and Γ. They were interpolated to 4×4×4 wavevectors, with the long-ranged forces of the Born charges. A mode's diffusivity sums its couplings to the others by the heat flux, and we gave that sum's delta function a Gaussian's standard deviation of 1.4 to 1.5 meV, which is four spacings of the lower half of the modes. The modes have Bose–Einstein statistics, and the structure is frozen at every temperature. Anharmonicity, the long free paths of sound waves, any electrons' heat and a film's interfaces are left out.", "known_error": "It usually reads low, and it failed its check on films. For about 55 bulk oxide glasses at room temperature, it gave a median 0.8 of the measured value, and 0.65 to 1.1 for eight in ten. About a quarter of those were measured as diffusivities, which we multiplied by our own heat capacities. For 19 oxide and nitride films the median was 0.8 too, but that range was 0.5 to 1.6, and it predicted the changes between one laboratory's films no better than assuming none. In–Zn and In–Ga–Zn oxides read 0.45 to 0.75, and no oxide of Hf or Zr could be checked. Other temperatures are nearly unchecked, and the cold values can be much lower still, as Si₃N₄'s was at 100 K.", "numerical_tests": "In tests on three to fourteen oxide cells each, other k-points, a higher cutoff or HSE06 moved the value at 300 K by under 2%. Twice the atoms moved Al₂O₃'s by 2%, and SiO₂'s by −1 ± 8%. VASP's force constants, with our own sum, agreed within 3% in two cells.", "at_300_k_w_per_m_k": 1.35, "its_standard_error_over_the_cells": 0.02, "by_cell_at_300_k_w_per_m_k": {"1": 1.29, "2": 1.28, "3": 1.4, "4": 1.42, "5": 1.37, "6": 1.35}, "thermal_diffusivity_at_300_k_mm2_per_s": 0.549, "by_temperature_w_per_m_k": {"100 K": 0.517, "150 K": 0.822, "200 K": 1.06, "250 K": 1.23, "300 K": 1.35, "400 K": 1.51, "500 K": 1.61, "600 K": 1.66}}, "minimum_thermal_conductivity": {"method": "Cahill and Pohl's formula, for comparison, with the speeds of sound from Voigt's averages of VASP's r²SCAN+rVV10 elastic constants. For those a learned potential proposed how the ions follow a strain.", "known_error": "For about 75 oxides and nitrides, the value at 300 K was a median 1.0 times the measured one, and 0.7 to 1.6 for eight in ten. Such cells' Young's moduli average about a fifth under the measured ones, so the speeds are probably a tenth low.", "longitudinal_and_transverse_speeds_km_per_s": [7.05, 3.87], "at_300_k_w_per_m_k": 1.3, "at_high_temperature_w_per_m_k": 1.7}, "thermodynamics": {"method": "Our harmonic sums over the same r²SCAN+rVV10 modes of our DFT code, at constant volume.", "known_error": "They weren't checked against measurements. They leave out anharmonicity, expansion, the glass transition and the configurational entropy.", "heat_capacity_j_per_g_k": {"100 K": 0.207, "150 K": 0.359, "200 K": 0.493, "250 K": 0.603, "300 K": 0.689, "400 K": 0.807, "500 K": 0.878, "600 K": 0.923}, "vibrational_entropy_at_300_k_j_per_k_and_mole_of_atoms": 14.0, "zero_point_energy_mev_per_atom": 87.8}, "vibrations": {"method": "Our sums over the same harmonic r²SCAN+rVV10 modes and Allen–Feldman diffusivities of our DFT code, with the cells pooled. A participation ratio is 1 where all atoms share a mode's energy equally.", "known_error": "They weren't checked against measurements. In four cells of various glasses, VASP's wavenumbers agreed within about 5 cm⁻¹ (root mean square). So small a cell describes the lowest band poorly, and overstates a localised mode's participation ratio.", "columns": ["per cent of the modes", "their mean diffusivity in mm²/s", "per cent of the conductivity at 300 K", "their mean participation ratio at Γ", "per cent of the infrared intensity at Γ, by the Born charges of every cell"], "by_wavenumber_per_cm": {"0 to 100": [3.2, 0.999, 8.7, 0.19, 0.6], "100 to 200": [11.2, 0.687, 20.3, 0.43, 2.3], "200 to 300": [14.9, 0.638, 23.2, 0.47, 5.0], "300 to 400": [14.7, 0.6, 19.4, 0.5, 10.4], "400 to 500": [12.6, 0.511, 12.4, 0.46, 12.8], "500 to 600": [11.7, 0.381, 7.2, 0.41, 15.5], "600 to 700": [10.7, 0.299, 4.2, 0.35, 20.0], "700 to 800": [9.1, 0.255, 2.4, 0.29, 16.9], "800 to 900": [7.7, 0.251, 1.6, 0.21, 12.0], "900 to 1000": [3.7, 0.246, 0.6, 0.12, 3.9], "1000 to 1100": [0.5, 0.057, 0.0, 0.03, 0.6]}}, "dielectric_response": {"method": "Perturbation theory in r²SCAN+rVV10 by our DFT code, on a shifted 2×2×2 mesh, with the ions' part from the harmonic modes at Γ. One soft mode can dominate that part in a cell, so these are medians over every cell.", "known_error": "These weren't themselves checked against measurements. In 356 oxide cells both constants were a median 2% above those of a method in VASP, whose static constant erred by about 25% against measured oxides. That one was 1.6 to 1.8 times too high for five of nine films with much La or Zr, and only 0.4 to 0.6 of the four highest measured constants, those of Nb₂O₅, SrTa₂O₆, LaLuO₃ and a bismuth borate.", "electronic_dielectric_constant": 2.9, "static_dielectric_constant": 9.44, "mean_born_charges_e": {"Al": 2.74, "Mg": 2.07, "O": -1.86, "Ta": 4.85}}, "run_times": ["r²SCAN+rVV10 relaxation, perturbation theory with a field and Allen–Feldman sums in our DFT code, 6 runs (98 to 103 atoms): 328 to 426 s each on 16 vCPUs (AMD EPYC)."]}